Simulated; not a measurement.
{"formula": "BaAg5", "space_group": "P6/mmm", "property": "Bader charges", "method": {"name": "r²SCAN, with Bader's analysis of the density", "program": "our DFT code", "known_error": "In our tests on over 100 crystals, our DFT code's and VASP's mean charges of an element differed by 0.01 e in the median, and by about 0.3 e at most, in perchlorates, where our DFT code's match a calculation with all the electrons."}, "notes": ["A Bader charge is not an oxidation state: in a salt it's usually smaller, and in an alloy it also counts how the atoms share the space.", "Our own script averages the atoms' charges, and gives any maximum of the density on a bond between two like atoms of a non-metal or metalloid to those atoms.", "Electrons between the atoms, as in an electride, count as an atom's unless the density has a maximum there."], "values": {"mean_charges_e": {"Ba": 1.3, "Ag": -0.26}, "mean_basin_volumes_Å3": {"Ba": 27.2, "Ag": 21.8}}, "structure": {"cell": {"a": 5.869, "c": 4.569}, "sites": [["Ba", "1a", 0, 0, 0], ["Ag", "2c", "1/3", "2/3", 0], ["Ag", "3g", 0.5, 0, 0.5]], "relaxed_in": "r²SCAN", "starting_structure": "a measured one from the Crystallography Open Database"}, "ground_state": {"method": "r²SCAN", "program": "our DFT code", "energy_above_hull_meV_per_atom": 0, "magnetic_order": "none"}, "run_times": {"this_property": ["Our DFT code, r²SCAN single point with Bader charges (6 atoms, 891 k-points): 10 s on 4 vCPUs (AMD EPYC)."]}}